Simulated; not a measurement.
{"formula": "SrLa2MgRh", "space_group": "P4/mmm", "property": "plasma frequency and Fermi velocity", "method": {"name": "r²SCAN", "program": "The DFT code and BoltzTraP2 26.3.1", "known_error": "In our tests on 28 metals, its plasma frequencies missed the measured ones by 13% in the median and were mostly too high, most of all in the magnets Fe and FeSn, at 1.7 and 2.6 times the measured."}, "notes": ["BoltzTraP2 interpolated the bands from 294 irreducible k-points. The sums over the Fermi surface are at 300 K, without spin–orbit coupling. The plasma frequency is Drude's, unscreened. All electrons are taken to have one mean free path λ, which isn't calculated. Correlations that make electrons heavier are left out."], "values": {"plasma_frequency_eV": 3.04, "rms_fermi_velocity_1e5_m_per_s": 4.59, "resistivity_times_mean_free_path_1e-16_ohm_m2": 26.3, "lowest_plasma_frequency_eV": 2.54, "highest_plasma_frequency_eV": 3.26, "resistivity_times_mean_free_path_along_best_axis_1e-16_ohm_m2": 23.2, "resistivity_times_mean_free_path_along_worst_axis_1e-16_ohm_m2": 36.0}, "structure": {"cell": {"a": 5.555, "c": 5.502}, "sites": [["Sr", "1a", 0, 0, 0], ["La", "2e", 0, 0.5, 0.5], ["Mg", "1c", 0.5, 0.5, 0], ["Rh", "1d", 0.5, 0.5, 0.5]], "relaxed_in": "r²SCAN", "starting_structure": "a calculated one from the Alexandria database"}, "ground_state": {"method": "r²SCAN", "program": "dft", "energy_above_hull_meV_per_atom": 81, "magnetic_order": "none"}, "notes_on_the_results": {"notes": ["The plasma frequency is 3.26 eV in the ab plane and 2.54 along c, with a root mean square of 3.04. On their own k-mesh, these sums have 0.57 states per eV and atom at the Fermi level.", "The resistivity times λ is 23.2 × 10⁻¹⁶ Ω m² in the ab plane and 36.0 along c, with a harmonic mean of 26.3."]}, "run_times": {"this_property": ["r²SCAN single point with band energies, 2 runs (5 atoms, 250 k-points): 10 s (bands at 128 k-points) and 24 s (bands at 58 k-points) on 4 vCPUs.", "r²SCAN single point with band energies, 3 runs (5 atoms, 250 k-points): from 5 s (bands at 294 k-points) to 9 s (bands at 320 k-points) on 16 vCPUs (AMD EPYC), summing to 22 s.", "BoltzTraP2, band interpolation and Boltzmann transport, 3 runs (5 atoms, 5 bands): from 3 s (58 irreducible k-points) to 3 s (294 irreducible k-points) on 4 vCPUs (AMD EPYC), summing to 9 s.", "Together these used 8.7 vCPU-minutes."]}}